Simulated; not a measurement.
{"formula": "ScP3O9", "space_group": "Cc", "property": "point defect", "of": {"defect": "O vacancy", "site": ["O", "4a", 0.3621, 0.4905, 0.3824]}, "method": {"name": "r²SCAN supercell at one k-point, searched from several starting structures in PBEsol, corrected for its size, and set against HSE06's band edges", "program": "VASP 6.6.1, with our DFT code for the band edges and the permittivity, and pydefect 0.10.1 for the correction", "known_error": "Seven anion vacancies' levels were 0.6 eV from measured ones on average; formation energies were 0.5 eV off for Schottky and Frenkel pairs, nearly all in halides, and a like calculation of neutral oxygen vacancies was 0.8 eV off."}, "notes": ["Charges from +2 to −2 were calculated, in a supercell of 78 atoms whose images lie 9.7 Å apart. There, at one mean-value k-point, away from Γ, VASP relaxed ten defect structures with PBEsol, and then, with r²SCAN, the best at each charge that the defect held. A relaxation stops, often at its first step in the second functional, once it is predicted to gain under 4 meV more in the first or 8 meV in the second, and that gain is counted. One that runs out of steps may have up to 50 meV left. The size correction (after Kumagai and Oba) uses a static permittivity of 6.1 to 6.5 by axis. Of three sites it is on the one that is lowest at a charge of +2, by 0.02 and 0.46 eV in PBEsol. Its other charges were started only there, and on another site its levels may differ. Of the nine sites that O has, only three were calculated.", "Only the nearest neighbours are listed, so longer bonds may be left out.", "The remaining notes are on the crystal's structure and ground state.", "The gap in r²SCAN is typically 20 to 30% too narrow, by our tests."], "caution": "Some of these results are doubtful; see the notes after them.", "values": {"stable_charges": null, "transition_levels": null, "formation_energy_with_fermi_level_at_valence_band_top_eV": null, "formation_energy_with_fermi_level_in_mid_gap_eV": null}, "structure": {"cell": {"a": 13.619, "b": 6.569, "c": 9.718, "beta": 127.13}, "sites": [["Sc", "4a", 0, 0.2358, 0], ["P", "4a", 0.1439, 0.1044, 0.829], ["P", "4a", 0.2417, 0.4329, 0.7285], ["P", "4a", 0.3543, 0.0851, 0.6691], ["O", "4a", 0.0397, 0.1228, 0.8393], ["O", "4a", 0.1285, 0.0444, 0.2018], ["O", "4a", 0.1536, 0.4182, 0.0952], ["O", "4a", 0.1709, 0.323, 0.7908], ["O", "4a", 0.2599, 0.2615, 0.6295], ["O", "4a", 0.2692, 0.067, 0.0145], ["O", "4a", 0.3621, 0.4905, 0.3824], ["O", "4a", 0.3974, 0.0217, 0.3318], ["O", "4a", 0.4488, 0.1678, 0.653]], "relaxed_in": "r²SCAN", "starting_structure": "a calculated one from the Materials Cloud three-dimensional crystals database, as copied in the data set Massive Atomic Diversity"}, "ground_state": {"method": "r²SCAN", "program": "our DFT code", "energy_above_hull_meV_per_atom": 8, "magnetic_order": "none"}, "notes_on_the_results": {"notes": ["The band edges are HSE06's, by our DFT code, 7.3 eV apart. Aligned by the mean electrostatic potential, HSE06's valence-band top lies 0.84 eV below r²SCAN's, and its conduction-band bottom 0.63 eV above r²SCAN's, whose gap is 5.87 eV with the supercell's settings. Unless it is said below, a deep level stays put while those edges move, so its depth changes by that edge's shift.", "The defect's levels aren't settled, since at a charge of −2 the whole cell rearranged. Started from the same rearrangement, the perfect supercell falls by 0.35 eV in PBEsol, so at the search's rough settings the crystal itself isn't stable.", "The study goes on without counting those runs of the defect, so none of the numbers below is settled. That leaves no calculated state at a charge of −2, though one there may be stable. It may lie far lower, so any formation energy below may be far too high, and any charge beyond those that were calculated is a guess. As the Fermi level rises through the gap, the defect's charge goes from +2 to +1, then 0, then −1. (+2/+1) lies 1.32 eV above the valence-band top and 6.03 eV below the conduction-band bottom. (+1/0) lies 2.16 eV above the valence-band top and 5.18 eV below the conduction-band bottom. (0/−1) lies 6.62 eV above the valence-band top and 0.72 eV below the conduction-band bottom.", "At a charge of +2, its nearest P (at first 1.49 Å away) moves about 0.7 Å outwards. At a charge of +1, with one unpaired electron and 67% of the atoms' spin on one P and one O, one P atom nearby moves 1.1 Å away from the site, and then has 3 O at 1.48 to 1.59 Å. At a charge of 0, its nearest P (at first 1.49 Å away) moves about 0.25 Å inwards. At a charge of −1, with one unpaired electron and 60% of the atoms' spin on one Sc, its nearest P (at first 1.49 Å away) moves about 0.45 Å inwards.", "Formation energy, not settled: 1.32 eV with the Fermi level in mid-gap (−2.15 eV at the valence-band top and 0.61 eV at the conduction-band bottom), under the conditions of growth that favour the defect most, with a chemical potential, counted from the element at 0 K, of −3.17 eV for O, in equilibrium with elemental P and solid ScPO₄ from the Materials Project. Under the conditions that favour it least, it costs 2.07 eV more. Where the energy is below zero, the defect would form until it had moved the Fermi level.", "At a charge of +1 the defect can capture an electron from the conduction-band bottom, which frees 5.18 eV. Its luminescence isn't settled, since its levels aren't, so these numbers are only for information. The atoms then move, by 8.1 amu^½ Å in mass-weighted distance, and give 2.45 eV to phonons, so the emission peaks at 2.73 eV. Of that relaxation, 0.38 eV is the correction for the cell's size, mostly for the ions' polarisation beyond it. The motion and its forces are only those within the cell. By the forces that set off that motion, the phonons' mean energy is 76 meV, and so the Huang–Rhys factor is 32. That makes the band 1.02 eV wide at half its height in the cold, and 1.07 eV at 300 K. The two states' parabolas cross 0.76 eV up, which is the classical barrier to capture without light. Any error in HSE06's gap passes into these energies.", "At a charge of −2 at least one starting structure didn't settle, or rearranged the whole cell, and is left out.", "These further numbers aren't settled. A state at a charge of −2 isn't counted, since the whole cell rearranged. If it is counted, then by r²SCAN's own states, at +2, +1, 0, −1 and −2, (0/−2) lies 1.06 eV below the conduction-band bottom. A rearranged cell's energy may include the 0.35 eV that the perfect supercell gains too.", "The remaining notes are on the crystal's structure and ground state.", "The crystal lies 8 meV per atom above another structure of this formula, one from the Materials Project in space group I-43d."]}, "run_times": {"this_property": ["Our DFT code, r²SCAN single point (26 atoms, 36 k-points): 7 s on 16 vCPUs (AMD EPYC).", "Our DFT code, HSE06 single point with band energies (26 atoms, 18 k-points, bands at 2 k-points): 83 s on 16 vCPUs (Intel Xeon).", "Our DFT code, r²SCAN single point with band energies (26 atoms, 60 k-points, bands at 4 k-points): 21 s on 4 vCPUs (AMD EPYC).", "Our DFT code, r²SCAN DFPT Γ-point phonons, permittivity and Born charges with their ground state (26 atoms, 36 k-points, further k-points of its own for the field's response): 69 s on 16 vCPUs (AMD EPYC).", "pydefect, finite-size charge corrections, 14 runs: 2 to 4 s each on 4 vCPUs, summing to 35 s.", "Its runs, timed or not, include those on the perfect crystal, and any on an element, but not those behind its hull of competing phases."]}}